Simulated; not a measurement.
{"formula": "YCd4O(BO3)3", "space_group": "Cm", "property": "relaxed structure and ground state", "method": {"name": "HSEsol", "program": "dft", "in_general": "The crystal is relaxed with density functional theory in a plane-wave PAW code, using HSEsol, a hybrid of PBEsol with a quarter of exact exchange at short range, with spin. DFT starts from a learned potential's guess (PET-MAD or PET-OMat) where that lies near the starting structure, and from the starting structure too where the guess goes far. A few collinear magnetic orders are tried wherever a moment survives, and the relaxation keeps the starting symmetry unless such an order lowers it. All this is at 0 K, for perfectly ordered crystals, without zero-point energy, spin–orbit coupling, a Hubbard U or long-range dispersion forces. Here r²SCAN relaxes each crystal first and searches its magnetic orders. HSEsol then relaxes it again on a coarser k-mesh, and its energy is corrected to the usual mesh by the change that r²SCAN shows between the two. In HSE06, where we tested it, that leaves an error of about 2 meV per atom in an insulator, and up to 20 in a metal. Where both functionals give a crystal no moments and a gap of over 0.15 eV, and r²SCAN shows that the coarser mesh displaces its structure, that is corrected in the same way.", "caveats": ["HSEsol keeps HSE06's screening length, which HSE06's authors chose partly by its agreement with 13 solids' measured band gaps, and this crystal may have been among them."]}, "values": {"volume_Å3_per_atom": 11.58, "density_g_per_cm3": 5.82, "formation_energy_eV_per_atom": -2.162, "band_gap_eV": 3.75, "least_direct_gap_eV": 3.93, "magnetic_order": "none"}, "structure": {"cell": {"a": 7.847, "b": 15.588, "c": 3.461, "beta": 99.91}, "sites": [["Y", "2a", 0.0007, 0, -0.0044], ["Cd", "4b", 0.1407, 0.388, 0.335], ["Cd", "4b", 0.262, 0.1839, 0.6334], ["B", "2a", 0.3696, 0, 0.7062], ["B", "4b", 0.4519, 0.3036, 0.0868], ["O", "2a", 0.1945, 0, 0.5818], ["O", "2a", 0.8232, 0, 0.4229], ["O", "4b", 0.0892, 0.1417, 0.0685], ["O", "4b", 0.2902, 0.3236, 0.8909], ["O", "4b", 0.456, 0.0766, 0.7677], ["O", "4b", 0.4765, 0.2321, 0.3155]], "relaxed_in": "HSEsol", "starting_structure": "a measured one from the Crystallography Open Database", "before_relaxation": {"space_group": "Cm", "cell": {"a": 7.963, "b": 15.793, "c": 3.471, "beta": 100.09}, "sites": [["Y", "2a", 0, 0, 0], ["Cd", "4b", 0.1462, 0.388, 0.3361], ["Cd", "4b", 0.2625, 0.1785, 0.6401], ["B", "2a", 0.374, 0, 0.7052], ["B", "4b", 0.449, 0.302, 0.0752], ["O", "2a", 0.2026, 0, 0.5902], ["O", "2a", 0.8226, 0, 0.4242], ["O", "4b", 0.0844, 0.1422, 0.0782], ["O", "4b", 0.2881, 0.3209, 0.8862], ["O", "4b", 0.4615, 0.0763, 0.7642], ["O", "4b", 0.4723, 0.2302, 0.3012]]}}, "measured": ["Measured at an unlisted temperature: a = 7.963 Å, b = 15.793 Å, c = 3.471 Å and β = 100.09° (Zou et al., Journal of Materials Chemistry, 2012; COD 7208620). The relaxed volume is 3.0% smaller. In the measured cell, the relaxed fractional coordinates put every atom within 0.09 Å of its measured place."], "notes_on_the_results": {"notes": ["Relaxed YCd₄O(BO₃)₃: space group Cm, 18 atoms in the primitive cell, 11.58 Å³ per atom, 5.82 g/cm³", "Neighbours: Y has 6 O at 2.20 to 2.32 Å [YO₆ octahedron, angles 76 to 103°]. Cd1 has 6 O at 2.24 to 2.32 Å [CdO₆ octahedron, angles 79 to 103°]. Cd2 has 7 O (5 at 2.26 to 2.35 and 2 at 2.66 to 2.76 Å) [1 more O at 2.91 Å]. B1 and B2 have 3 O at 1.36 to 1.38 Å. O1 has 1 B at 1.37 Å and 2 Y at 2.26 and 2.32 Å. O2 has 2 Y at 2.20 and 2.22 Å and 2 Cd at 2.24 Å. O3 has 1 B at 1.38 Å, 2 Cd at 2.28 and 2.29 Å and 1 Y at 2.32 Å. O4 and O5 have 1 B at 1.37 Å and 3 Cd at 2.26 to 2.35 Å. O6 has 1 B at 1.36 Å and 4 Cd (2 at 2.27 to 2.29 and 2 at 2.66 to 2.76 Å). The shortest Cd–B distance is 2.71 Å, Cd–Cd 3.43 Å, Y–Y 3.46 Å and Y–Cd 3.68 Å.", "Formation energy: −2.162 eV per atom, from hcp Y (space group P6_3/mmc, ferromagnetic in the lowest state that our search found in HSEsol, unlike the real metal), hcp Cd (space group P6_3/mmc), α-rhombohedral B (space group R-3m) and O₂ molecules.", "Magnetism: no moments.", "r²SCAN had relaxed the crystal to 11.90 Å³ per atom.", "Band gap (HSEsol): 3.75 eV, indirect, from the zone-boundary point k = (0, 1, 0) to Γ. The least direct gap is 3.93 eV, at Γ. On this structure r²SCAN's gap is 2.78 eV, and its least direct gap is 2.96 eV. Here k is in the reciprocal axes of the conventional cell."]}, "run_times": {"this_calculation": ["r²SCAN single point, 2 runs (18 atoms): 8 s (24 k-points) and 25 s (48 k-points, spin-polarised) on 4 vCPUs (Intel Xeon).", "r²SCAN single point, 2 runs (18 atoms, 192 k-points): 15 to 27 s each on 16 vCPUs (Intel Xeon).", "r²SCAN relaxation (18 atoms, 48 k-points, 6 steps): 10 s on 16 vCPUs (Intel Xeon).", "HSEsol relaxation (18 atoms, 24 k-points, 6 steps): 4.6 min on 16 vCPUs (AMD EPYC).", "r²SCAN single point with band energies (18 atoms, 48 k-points, bands at 96 k-points): 28 s on 16 vCPUs (Intel Xeon).", "r²SCAN single point with band energies (18 atoms, 48 k-points, bands at 10 k-points): 12 s on 4 vCPUs (Intel Xeon).", "HSEsol single point with band energies (18 atoms, 48 k-points, bands at 1 k-point): 7.6 min on 16 vCPUs (AMD EPYC).", "Together these used 3.7 vCPU-hours."]}}